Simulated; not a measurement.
{"formula": "Na2PtO2", "space_group": "Immm", "property": "orbital make-up of the electronic states", "method": {"name": "r²SCAN, with Löwdin's projections of the states", "program": "our DFT code", "known_error": "In our tests on 61 crystals, our DFT code and VASP agreed within 0.05 eV on a centre and 1 point on a share nine times in ten, but another choice of orbitals often changes a share by 10 to 60% of itself, and typically moves a centre by 0.1 eV, or by 0.3 for an early metal's d and 0.7 for a metal's p."}, "notes": ["Our DFT code projects the states on free atoms' orbitals, made orthogonal by Löwdin's method, and our own script averages over energy, so counts and shares are approximate.", "A shell's centre is the mean energy of the middle 80% of its filled states, over all its element's atoms, and its marks are the means around their 10% and 90% points. Its count includes its share of the bonds, so a formally empty shell has one too.", "What a shell has below the lowest energy that is counted, as in the 2s bands of N, O and F, is left out, so its count can be short.", "Energies are from the valence-band top, and states are counted down to −12 eV. A shell may have gaps between its marks, so its centre is a mean and needn't be a level. Weight in a distant band can pull a mark far out, and the centre too.", "The shares of the highest filled and the lowest empty state are means over any states that are degenerate with them. Those within 0.3 eV can differ, since a flatter band nearby can outweigh that state.", "The rest of the states lies in shells that aren't named, such as most elements' outer s, or in no orbital, as between the atoms. Most metals' empty p shells aren't projected on, so their neighbours' counts and shares take in part of that weight.", "These states are calculated without spin–orbit coupling, which would split Pt 5d.", "The remaining notes are on the crystal's structure and ground state.", "In our tests on compounds of Rh, Ir, Pd, Pt or Au with oxygen or a halogen, the gap in r²SCAN was typically 30 to 50% narrower than HSE06's, which may itself be too wide."], "structure": {"cell": {"a": 3.138, "b": 4.571, "c": 9.428}, "sites": [["Na", "4i", 0, 0, 0.3237], ["Pt", "2a", 0, 0, 0], ["O", "4j", 0.5, 0, 0.1401]], "relaxed_in": "r²SCAN", "starting_structure": "a measured one from the Crystallography Open Database"}, "values": {"filled_shells": {"Pt 5d": {"electrons_per_atom": 8.4, "centre_eV": -2.65, "lower_mark_eV": -6.0, "upper_mark_eV": -0.6}, "O 2p": {"electrons_per_atom": 5.1, "centre_eV": -3.96, "lower_mark_eV": -6.3, "upper_mark_eV": -0.8}}, "shares_within_0.3_eV_of_the_valence_band_top_percent": {"Pt 5d": 52, "O 2p": 47, "the rest": 2}, "shares_within_0.3_eV_of_the_conduction_band_bottom_percent": {"Pt 5d": 38, "O 2p": 24, "the rest": 38}, "shares_of_the_highest_filled_state_percent": {"Pt 5d": 51, "O 2p": 49, "the rest": 1}, "shares_of_the_lowest_empty_state_percent": {"Pt 5d": 52, "O 2p": 20, "the rest": 27}}, "ground_state": {"method": "r²SCAN", "program": "our DFT code", "energy_above_hull_meV_per_atom": 0, "magnetic_order": "none"}, "run_times": {"this_property": ["Our DFT code, r²SCAN single point with density of states (5 atoms, 9×9×9 k-mesh, 19×19×19 k-mesh for the density of states): 9 s on 16 vCPUs (AMD EPYC)."]}}